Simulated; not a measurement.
{"formula": "ZrNiSn", "space_group": "F-43m", "property": "the gap and the moments in a hybrid functional", "method": {"name": "a hybrid functional, starting from the crystal as relaxed in r²SCAN", "program": "dft", "settings": {"hybrid": "PBE0"}, "run_in": "PBE0", "as_run": ["The DFT code calculated the crystal as relaxed in r²SCAN, with no atom moved, in PBE0, which has 25% exact exchange at every range, with the rest of exchange and correlation from PBE."], "in_general": "Bands and any moments are made self-consistent in the hybrid from the ground state's magnetic order, with atoms held and without spin–orbit coupling. The less a crystal screens, the more exact exchange it needs. In our tests against 125 nonmagnetic solids' measured gaps, HSE06 was mostly nearer where PBE0 gave under 5 eV, which averaged 0.5 too wide. PBE0 was nearer above. Beyond 6.5 eV both fell short. The DFT code gives the levels and the moments, and our own scripts find the band edges among them."}, "notes": ["The DFT code calculated the crystal as relaxed in r²SCAN, with no atom moved, in PBE0, which has 25% exact exchange at every range, with the rest of exchange and correlation from PBE."], "structure": {"cell": {"a": 6.114}, "sites": [["Zr", "4a", 0, 0, 0], ["Ni", "4c", 0.25, 0.25, 0.25], ["Sn", "4b", 0.5, 0.5, 0.5]], "relaxed_in": "r²SCAN", "starting_structure": "a calculated one from the Materials Project"}, "values": {"band_gap_by_PBE0_in_eV": 1.19}, "notes_on_the_results": {"notes": ["Band gap (PBE0): 1.19 eV, indirect, from Γ to X. The least direct gap is 1.85 eV, at X. r²SCAN's own gap is 0.61 eV, and its least direct gap is 1.16 eV."]}, "run_times": {"this_calculation": ["PBE0 single point (3 atoms, 7×7×7 k-mesh): 7 s on 16 vCPUs (AMD EPYC).", "PBE0 single point with band energies (3 atoms, 7×7×7 k-mesh, bands at 2 k-points): 15 s on 16 vCPUs (AMD EPYC).", "Together these used 5.9 vCPU-minutes."]}}